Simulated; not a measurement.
{"formula": "BaSrHfSnO6", "space_group": "F-43m", "property": "elastic stiffness", "method": {"name": "r²SCAN, from the stresses under strains of about 1% with the atoms relaxed, at 0 K", "program": "dft", "known_error": "In our tests of r²SCAN on semiconductors and insulators without moments, the bulk modulus was typically 6% from the measured one (167 crystals), and the shear modulus 4%, mostly too high (57)."}, "notes": ["The constants are the independent ones, in Voigt's notation.", "The first three moduli are a polycrystal's, as Hill's means of Reuss's and Voigt's bounds, and they give the sound speeds and the Debye temperature. The hydrostatic bulk modulus is a single crystal's, in the limit of zero pressure. The minimum conductivity is Cahill's estimate of what vibrations alone would carry in the same solid fully disordered, at high temperature, and isn't the crystal's.", "An elastically stable crystal can still have unstable vibrations.", "The values leave out spin–orbit coupling.", "The remaining notes are on the crystal's structure and ground state.", "The gap in r²SCAN is typically 20 to 30% too narrow, by our tests."], "values": {"bulk_modulus_GPa": 169, "shear_modulus_GPa": 103, "young_modulus_GPa": 257, "poisson_ratio": 0.25, "elastically_stable": true, "elastic_constants_GPa": {"C11": 323, "C12": 92.0, "C44": 95.6}, "density_g_per_cm3": 7.33, "hydrostatic_bulk_modulus_GPa": 169, "bulk_modulus_bounds_GPa": [169, 169], "shear_modulus_bounds_GPa": [103, 103], "universal_anisotropy_index": 0.04, "bulk_over_shear_modulus": 1.64, "young_moduli_along_x_y_z_GPa": [282, 282, 282], "linear_compressibilities_along_x_y_z_per_TPa": [1.97, 1.97, 1.97], "longitudinal_sound_speed_km_per_s": 6.46, "transverse_sound_speed_km_per_s": 3.75, "mean_sound_speed_km_per_s": 4.16, "debye_temperature_K": 514, "minimum_lattice_thermal_conductivity_W_per_m_K": 1.3}, "structure": {"cell": {"a": 8.242}, "sites": [["Ba", "4a", 0, 0, 0], ["Sr", "4b", 0.5, 0.5, 0.5], ["Hf", "4c", 0.25, 0.25, 0.25], ["Sn", "4d", 0.75, 0.75, 0.75], ["O", "24g", -0.0008, 0.25, 0.25]], "relaxed_in": "r²SCAN", "starting_structure": "a calculated one from the Materials Project"}, "ground_state": {"method": "r²SCAN", "program": "dft", "energy_above_hull_meV_per_atom": 19, "magnetic_order": "none"}, "run_times": {"this_property": ["r²SCAN relaxation in a fixed cell for the elastic constants, 2 runs (10 atoms, 5×5×5 k-mesh, 4 steps): 20 to 29 s each on 4 vCPUs (AMD EPYC)."]}}